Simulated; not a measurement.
{"material": "amorphous SiO₂/largely crystalline HfO₂ with an oxide layer of 50% Lu and 50% P", "family": "dipole layers between amorphous silica and largely crystalline hafnia", "design": {"dopant": "P", "codopant": "Lu", "share": 50}, "added_cations_1e14_per_cm2": {"Lu": 3.63, "P": 3.63}, "method": "Learned potentials made this structure. NEP89 quenched the two films, and PET-MAD relaxed them, and then, with every mass set to 25 u, melted the middle of the stack at 5000 K, held it at 3200 K for 4.5 ps, cooled it to 1400 K in 9 ps and then to 100 K, and relaxed it. r²SCAN at 500 eV (PAW, Γ point, dipole correction) then relaxed it for up to 12 steps, towards 0.12 eV/Å. Atoms tagged 0 stayed where the potentials put them, and those tagged 2 moved as one body. The undoped stacks' and crystalline oxides' values were calculated beforehand in the DFT code, with the same PAW files. A threshold shift is the vacuum step of a blank, which is the same stack with a layer of HfO₂, less this stack's. In trials with P alone, no chain of bonds joined the silica to the hafnia in 3 of 16 cells. The shift of such a cell is that of two separate faces with the oxide between them, and not of a bonded gate stack.", "check_against_measurements": "This method missed its check: for six elements, differences between mean shifts were 0.32 V off, where 0.25 was allowed and predicting no change gives 0.44. That supports a large change's direction, and not its size. The other quantities are unchecked. No measured shift was compared for Lu. No measured shift was compared for P.", "limits": "There is no silicon channel, gate metal or fixed charge, and the layer was put at the interface by hand. The potentials have no explicit long-range electrostatics. PET-MAD's energies favour large dipoles more than r²SCAN's do, so it probably exaggerates differences between layers. The slab's free faces can set its gap. The melt's height is fixed by an assumed volume for each oxide, which the added thickness mostly repeats.", "note": "This is one small glass. Its step scatters from glass to glass by 0.6 to 1.2 V, depending on the layer, so only the mean of many is a prediction. A state's shares are as the DFT code divides it among the atoms, and another division would give other shares.", "zero_of_the_shifts": "The blank only adds HfO₂ to HfO₂, which should shift nothing, yet its vacuum step lies 0.26 ± 0.05 V from that of the stack with no layer, for an unknown cause. So the zero of these shifts is unsure by about that much, and those from the blank were mostly more negative than the measured ones.", "threshold_shift_of_all_cells_V": {"mean": -0.295, "standard_error": 0.094, "cells": 126, "mean_from_the_stack_with_no_layer": -0.034}, "r2SCAN": {"vacuum_step_hafnia_less_silica_eV": -1.04, "slab_gap_eV": 4.062, "highest_filled_state_shares": {"O": 0.91, "Si": 0.01, "Hf": 0.03, "P": 0.0, "Lu": 0.06}, "lowest_empty_state_shares": {"O": 0.4, "Si": 0.0, "Hf": 0.6, "P": 0.0, "Lu": 0.0}, "threshold_shift_V": -0.789, "largest_force_left_eV_per_angstrom": 0.267, "dopants": {"Lu": {"effective_coordination_number": 5.47, "oxygen_bond_angstrom": 2.214, "share_of_its_oxygens_on_Si": 0.24, "share_of_its_oxygens_on_Hf": 0.57}, "P": {"effective_coordination_number": 3.83, "oxygen_bond_angstrom": 1.538, "share_of_its_oxygens_on_Si": 0.38, "share_of_its_oxygens_on_Hf": 0.38}}, "Si_O_Si_bridges": 42, "oxygens_on_one_Si": 12, "O_O_bonds": 0}, "structure_from_the_learned_potentials": {"cell_angstrom": [10.5, 10.5, 30.0], "elements": "O O Si O O Si O O O O Si Si O Si O O Si Si Si O Si O O O Si Si O O O O Si Si O O O O Si O O O O O Si O Si Si O Si O O O O Si O O O O O O O O Si O Si Si Si O O Si O O O O O Hf O O O O O O Hf Hf Hf Hf O Hf Hf O O O O O O O Hf O Hf O O O O O O Hf O Hf Hf O O Hf O Hf O O O O O Hf Hf Hf O O Hf O O O Hf O O O Hf Hf O O Hf O O O O Hf Hf O O P O O Lu O O O O Lu O O O O O O O P O P Lu P O Lu O", "tags": "100111001101111001110010100101000110100000010100001100010110011111110101211221212111122111112222212112211222112221221111111122221112212212112222111111111111111111111111", "positions_angstrom": [[0.288, 9.173, 13.54], [4.109, 6.675, 7.572], [1.584, 4.051, 8.095], [8.045, 7.107, 13.454], [6.647, 6.042, 11.373], [1.367, 3.985, 11.265], [2.352, 7.379, 5.819], [8.678, 5.124, 7.712], [3.614, 1.535, 10.481], [8.681, 3.621, 9.805], [1.629, 8.667, 6.539], [6.615, 6.555, 12.948], [5.597, 0.114, 17.416], [2.177, 8.648, 9.664], [6.978, 10.17, 12.425], [1.655, 8.47, 8.165], [7.398, 9.168, 8.628], [2.635, 6.517, 11.501], [6.113, 9.362, 13.531], [2.628, 3.277, 12.002], [3.836, 0.393, 6.397], [2.869, 3.189, 7.627], [0.17, 4.349, 16.258], [0.127, 3.354, 7.931], [1.039, 5.182, 17.305], [7.943, 5.652, 6.348], [7.91, 9.407, 5.528], [1.202, 9.304, 10.842], [6.96, 10.434, 7.708], [2.294, 7.106, 10.049], [5.672, 6.67, 7.992], [6.789, 10.482, 6.087], [5.194, 10.15, 5.847], [3.578, 9.46, 9.836], [9.884, 5.882, 20.889], [5.534, 3.272, 6.753], [1.564, 9.099, 12.409], [0.074, 8.82, 6.051], [6.182, 8.06, 8.687], [6.534, 6.389, 6.66], [7.602, 4.289, 5.476], [2.514, 9.981, 6.145], [3.943, 3.288, 6.398], [5.831, 0.451, 10.144], [9.007, 8.393, 6.254], [7.257, 0.239, 10.943], [3.984, 0.674, 8.002], [2.973, 6.073, 6.566], [8.116, 2.613, 7.379], [3.692, 1.853, 5.643], [0.019, 3.148, 11.498], [1.741, 4.2, 9.704], [9.042, 3.619, 8.227], [3.614, 4.779, 5.744], [7.008, 1.477, 5.443], [4.109, 5.92, 11.245], [8.846, 6.849, 5.701], [1.463, 5.48, 11.925], [8.29, 1.454, 11.056], [8.65, 8.45, 7.852], [5.913, 5.393, 8.96], [4.302, 0.394, 9.569], [9.421, 7.281, 16.325], [8.889, 2.973, 11.301], [4.03, 2.694, 11.52], [5.475, 5.264, 10.584], [6.0, 5.326, 13.772], [5.167, 3.67, 10.883], [7.038, 2.917, 6.213], [7.949, 9.566, 10.072], [1.665, 5.462, 7.317], [4.79, 10.309, 13.804], [0.504, 5.945, 24.551], [6.977, 9.44, 14.905], [8.76, 4.007, 17.164], [8.145, 7.686, 22.542], [5.424, 0.691, 22.737], [6.72, 1.772, 20.237], [8.189, 2.434, 24.497], [4.767, 9.158, 20.913], [0.499, 2.445, 24.556], [3.394, 7.787, 20.117], [0.287, 7.745, 20.504], [6.121, 5.782, 17.994], [3.161, 4.366, 20.212], [0.497, 9.448, 24.557], [6.897, 4.186, 24.124], [6.484, 7.72, 20.786], [9.101, 10.158, 16.103], [1.826, 0.958, 17.959], [7.186, 9.512, 20.128], [7.468, 4.212, 18.778], [8.145, 4.184, 22.539], [8.189, 9.431, 24.502], [5.424, 4.191, 22.734], [1.647, 7.696, 24.128], [0.174, 0.693, 22.74], [10.436, 3.921, 20.151], [2.894, 7.702, 22.541], [4.41, 2.918, 20.88], [8.12, 0.714, 18.268], [8.145, 0.683, 22.544], [5.424, 7.694, 22.736], [9.341, 2.496, 20.955], [1.898, 0.765, 19.993], [0.172, 7.696, 22.741], [4.309, 2.442, 23.023], [6.895, 7.686, 24.127], [3.753, 0.433, 19.291], [4.135, 6.01, 20.983], [1.645, 0.696, 24.131], [8.194, 5.93, 24.497], [9.56, 2.44, 23.025], [4.913, 4.482, 19.009], [5.748, 2.439, 24.551], [2.94, 9.447, 24.502], [9.949, 3.021, 18.463], [8.314, 2.413, 16.098], [6.317, 3.833, 20.461], [8.642, 0.578, 20.279], [7.364, 0.556, 16.375], [1.628, 2.856, 20.497], [1.834, 9.166, 20.414], [5.689, 0.233, 19.459], [2.895, 4.194, 22.538], [2.945, 5.946, 24.492], [2.942, 2.449, 24.5], [9.562, 5.94, 23.025], [10.382, 1.233, 13.833], [9.562, 9.322, 21.022], [1.84, 6.478, 20.141], [9.558, 9.443, 23.028], [6.894, 0.686, 24.128], [7.88, 7.014, 18.311], [5.751, 5.94, 24.548], [4.312, 5.943, 23.019], [5.376, 7.408, 19.133], [0.174, 4.191, 22.74], [6.809, 5.786, 20.748], [10.468, 0.561, 19.468], [1.65, 4.193, 24.126], [4.308, 9.443, 23.027], [5.747, 9.439, 24.555], [2.895, 0.7, 22.545], [9.311, 7.152, 17.818], [1.835, 4.474, 18.512], [2.482, 7.782, 12.56], [7.116, 3.736, 14.357], [8.153, 3.554, 12.59], [4.695, 2.149, 12.946], [4.425, 6.367, 16.87], [3.3, 8.403, 15.765], [10.295, 1.024, 17.37], [5.638, 7.914, 13.055], [1.921, 6.421, 16.661], [2.101, 0.008, 13.121], [10.089, 5.771, 18.146], [3.715, 1.454, 15.29], [6.16, 1.72, 14.822], [7.184, 5.01, 16.334], [4.775, 1.301, 14.247], [1.302, 0.032, 15.582], [3.231, 7.321, 16.807], [8.961, 8.493, 14.69], [0.869, 0.198, 14.14], [3.031, 8.157, 18.115], [3.318, 10.436, 16.895], [10.088, 8.184, 18.614]]}, "structure_after_r2SCAN": {"cell_angstrom": [10.5, 10.5, 30.0], "elements": "O O Si O O Si O O O O Si Si O Si O O Si Si Si O Si O O O Si Si O O O O Si Si O O O O Si O O O O O Si O Si Si O Si O O O O Si O O O O O O O O Si O Si Si Si O O Si O O O O O Hf O O O O O O Hf Hf Hf Hf O Hf Hf O O O O O O O Hf O Hf O O O O O O Hf O Hf Hf O O Hf O Hf O O O O O Hf Hf Hf O O Hf O O O Hf O O O Hf Hf O O Hf O O O O Hf Hf O O P O O Lu O O O O Lu O O O O O O O P O P Lu P O Lu O", "tags": "100111001101111001110010100101000110100000010100001100010110011111110101211221212111122111112222212112211222112221221111111122221112212212112222111111111111111111111111", "positions_angstrom": [[0.505, 9.229, 13.438], [4.109, 6.675, 7.572], [1.584, 4.051, 8.095], [8.222, 6.909, 13.272], [6.732, 5.868, 11.307], [1.432, 3.921, 11.264], [2.352, 7.379, 5.819], [8.678, 5.124, 7.712], [3.625, 1.419, 10.491], [8.714, 3.636, 9.799], [1.629, 8.667, 6.539], [6.746, 6.431, 12.853], [6.129, -0.009, 17.28], [2.282, 8.582, 9.62], [7.12, 10.163, 12.402], [1.655, 8.47, 8.165], [7.398, 9.168, 8.628], [2.698, 6.436, 11.457], [6.308, 9.24, 13.466], [2.695, 3.206, 11.99], [3.836, 0.393, 6.397], [2.869, 3.189, 7.627], [0.722, 4.129, 15.823], [0.127, 3.354, 7.931], [1.647, 4.905, 16.866], [7.943, 5.652, 6.348], [7.91, 9.407, 5.528], [1.351, 9.312, 10.786], [6.96, 10.434, 7.708], [2.342, 7.037, 10.01], [5.672, 6.67, 7.992], [6.789, 10.482, 6.087], [5.194, 10.15, 5.847], [3.709, 9.353, 9.764], [10.446, 5.546, 20.484], [5.534, 3.272, 6.753], [1.766, 9.075, 12.32], [0.074, 8.82, 6.051], [6.182, 8.06, 8.687], [6.534, 6.389, 6.66], [7.602, 4.289, 5.476], [2.514, 9.981, 6.145], [3.943, 3.288, 6.398], [5.887, 0.434, 10.126], [9.007, 8.393, 6.254], [7.323, 0.229, 10.917], [3.984, 0.674, 8.002], [2.973, 6.073, 6.566], [8.116, 2.613, 7.379], [3.692, 1.853, 5.643], [0.091, 3.062, 11.471], [1.776, 4.17, 9.701], [9.042, 3.619, 8.227], [3.614, 4.779, 5.744], [7.008, 1.477, 5.443], [4.161, 5.829, 11.216], [8.846, 6.849, 5.701], [1.523, 5.418, 11.918], [8.365, 1.44, 10.995], [8.65, 8.45, 7.852], [5.913, 5.393, 8.96], [4.357, 0.335, 9.548], [9.922, 7.004, 15.959], [8.958, 2.952, 11.259], [4.081, 2.589, 11.503], [5.508, 5.161, 10.556], [6.075, 5.274, 13.734], [5.192, 3.564, 10.822], [7.038, 2.917, 6.213], [7.998, 9.55, 10.051], [1.665, 5.462, 7.317], [4.985, 10.167, 13.784], [1.09, 5.594, 24.126], [7.232, 9.245, 14.794], [9.351, 3.776, 16.744], [8.73, 7.335, 22.117], [6.01, 0.34, 22.312], [7.369, 1.498, 19.944], [8.774, 2.083, 24.072], [5.379, 8.838, 20.57], [1.084, 2.094, 24.131], [3.95, 7.473, 19.739], [0.863, 7.414, 20.079], [6.744, 5.519, 17.814], [3.757, 4.016, 19.764], [1.083, 9.097, 24.132], [7.482, 3.834, 23.699], [7.119, 7.483, 20.373], [9.5, 9.968, 15.735], [2.43, 0.829, 17.655], [7.701, 9.303, 19.667], [8.139, 3.884, 18.445], [8.73, 3.832, 22.114], [8.774, 9.08, 24.078], [6.009, 3.84, 22.309], [2.232, 7.345, 23.703], [0.76, 0.342, 22.315], [11.008, 3.62, 19.705], [3.48, 7.351, 22.116], [4.991, 2.467, 20.449], [8.767, 0.578, 17.893], [8.73, 0.332, 22.119], [6.009, 7.343, 22.311], [9.97, 2.166, 20.531], [2.418, 0.477, 19.638], [0.757, 7.344, 22.316], [4.894, 2.09, 22.598], [7.48, 7.335, 23.702], [4.197, -0.143, 18.978], [4.706, 5.645, 20.559], [2.23, 0.344, 23.706], [8.779, 5.579, 24.072], [10.145, 2.089, 22.6], [5.545, 4.079, 18.65], [6.333, 2.088, 24.126], [3.526, 9.096, 24.076], [10.554, 2.75, 17.999], [8.627, 2.276, 15.712], [6.949, 3.495, 20.09], [9.219, 0.271, 19.857], [7.818, 0.42, 16.133], [2.201, 2.564, 20.086], [2.374, 8.802, 20.096], [6.128, 0.027, 19.306], [3.481, 3.843, 22.113], [3.531, 5.595, 24.067], [3.528, 2.098, 24.075], [10.147, 5.589, 22.6], [11.216, 1.209, 14.528], [10.072, 8.944, 20.594], [2.425, 6.138, 19.733], [10.143, 9.092, 22.604], [7.479, 0.335, 23.703], [8.53, 6.788, 18.063], [6.337, 5.588, 24.123], [4.898, 5.591, 22.594], [5.94, 7.191, 18.774], [0.759, 3.839, 22.315], [7.341, 5.525, 20.179], [11.049, 0.189, 19.079], [2.235, 3.842, 23.701], [4.893, 9.092, 22.602], [6.332, 9.088, 24.13], [3.48, 0.349, 22.12], [9.924, 6.892, 17.458], [2.444, 4.182, 18.069], [2.594, 7.714, 12.492], [7.206, 3.666, 14.31], [8.241, 3.536, 12.542], [4.793, 2.012, 12.888], [5.0, 5.956, 16.672], [4.129, 8.037, 15.442], [10.893, 0.759, 16.969], [5.845, 7.835, 12.879], [2.544, 6.121, 16.203], [2.441, -0.117, 13.088], [10.722, 5.522, 17.76], [3.916, 1.294, 15.242], [6.354, 1.592, 14.705], [7.741, 4.887, 16.089], [4.961, 1.17, 14.186], [1.877, -0.751, 15.565], [3.878, 6.965, 16.458], [9.217, 8.277, 14.462], [1.396, -0.08, 14.298], [3.556, 7.825, 17.74], [3.885, 10.057, 16.765], [10.76, 7.939, 18.166]]}, "run_times": ["melt and quench of 2 cells with the learned potential PET-MAD, 64 runs (168 atoms): 2,691 to 5,800 s each on 4 vCPUs (AMD EPYC, Intel Xeon).", "r²SCAN relaxation, 128 runs (168 atoms): 142 to 1,393 s each on 16 vCPUs (AMD EPYC, Intel Xeon).", "HSE06 single point, 4 runs (168 atoms): 432 to 876 s each on 16 vCPUs (AMD EPYC, Intel Xeon)."]}